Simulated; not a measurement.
{"formula": "TlBi3O4I2", "space_group": "Amm2", "property": "band gap", "method": {"name": "HSE06, without phonons or spin–orbit coupling, but for the values that name the coupling", "program": "dft", "known_error": "In our tests on ten halides of Tl or Pb, HSE06 without spin–orbit coupling missed the measured gap by 0.3 eV on average, either way."}, "notes": ["HSE06's band edges were sought on its k-mesh, at points where the ground state's bands lie at or near their edges, and where its own levels pointed to a narrower gap. So a place that symmetry doesn't fix is usually taken from those bands, and is only rough.", "The change that spin–orbit coupling makes to the gap is from HSE06 made self-consistent with it.", "In our tests on five halides of Tl or Pb, HSE06's gap with the coupling was 0.4 to 1.0 eV narrower than the measured one.", "Coordinates of k are in the reciprocal axes of the conventional cell."], "values": {"band_gap_eV": 2.36, "gap_type": "indirect", "valence_top_at": "near k = (0.5, 0.4, 0)", "conduction_bottom_at": "Γ", "least_direct_gap_eV": 2.98, "least_direct_gap_at": "zone-boundary point k = (0.5, 0, 0)", "band_gap_with_spin_orbit_eV": 1.88, "least_direct_gap_with_spin_orbit_eV": 2.31}, "structure": {"cell": {"a": 5.732, "b": 5.715, "c": 14.241}, "sites": [["Tl", "2a", 0, 0, 0], ["Bi", "2a", 0, 0, 0.3051], ["Bi", "2b", 0.5, 0, 0.4575], ["Bi", "2b", 0.5, 0, 0.8056], ["O", "8f", 0.2635, 0.2365, 0.3804], ["I", "2a", 0, 0, 0.6629], ["I", "2b", 0.5, 0, 0.149]], "relaxed_in": "r²SCAN", "starting_structure": "a calculated one, made by putting other elements into a structure from the Materials Project or the Crystallography Open Database and relaxing it with the learned potential PET-OMat"}, "ground_state": {"method": "r²SCAN", "program": "dft", "energy_above_hull_meV_per_atom": 34, "band_gap_eV": 1.95, "band_gap_with_spin_orbit_eV": 1.49, "magnetic_order": "none"}, "run_times": {"this_property": ["HSE06 single point with band energies, 2 runs (10 atoms): 21 s (36 k-points, bands at 6 k-points) and 22 s (3×3×3 k-mesh, bands at 4 k-points) on 16 vCPUs (Intel Xeon).", "HSE06+SOC single point with band energies (10 atoms, 3×3×3 k-mesh, bands at 4 k-points): 69 s on 16 vCPUs (AMD EPYC).", "Together these used 30 vCPU-minutes."]}}